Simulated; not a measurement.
{"formula": "EuOI", "space_group": "P4/nmm", "property": "dilute substitutional solute", "of": {"solute": "Ir"}, "method": {"name": "r²SCAN+rVV10 supercell, relaxed in a fixed cell and corrected for its strain", "program": "dft", "known_error": "In pure non-magnetic metals, plain r²SCAN missed 22 measured heats of solution by 0.13 eV on average and up to 0.5, 32 changes of volume by 0.6 Å³ and up to 3.8, with transition metals' the worst, and 18 bindings with a vacancy by 0.07 eV and up to 0.2, and all three heats at saturation were 0.3 to 0.7 eV too high; no compound was checked; no magnet was checked in this functional."}, "notes": ["One atom of Ir took the place of one of Eu or O or I in a ferromagnetic supercell of 48 atoms that repeats every 11.3 Å, and the atoms were relaxed in the fixed cell. Each of three unlike sites was calculated.", "The values leave out spin–orbit coupling.", "The remaining notes are on the crystal's structure and ground state.", "r²SCAN can make the volume of a compound of divalent Eu 5% too small. It also binds trivalent Eu too weakly, by about 0.6 eV for each Eu atom beyond its usual error, in our test against measurement."], "caution": "Some of these results are doubtful; see the notes after them.", "values": {"heat_of_solution_from_its_element_eV": null, "heat_of_solution_at_saturation_eV": null, "change_of_volume_Å3_per_solute_atom": null}, "structure": {"origin_choice": 2, "cell": {"a": 3.98, "c": 9.267}, "sites": [["Eu", "2c", 0.25, 0.25, 0.1236], ["O", "2a", 0.75, 0.25, 0], ["I", "2c", 0.25, 0.25, 0.6694]], "relaxed_in": "r²SCAN+rVV10", "starting_structure": "a measured one from the Crystallography Open Database"}, "ground_state": {"method": "r²SCAN+rVV10", "program": "dft", "energy_above_hull_meV_per_atom": 0, "magnetic_order": "ferromagnetic"}, "notes_on_the_results": {"notes": ["With the Ir on O, a check fails. It seems to shift the Fermi level of so small a supercell, which can make its energy far too high. So the numbers below are only as calculated, and none counts as a value.", "Its heat of solution on Eu is 1.71 eV, counted from fcc Ir (space group Fm-3m). By these energies the host can't form from its gas at 1000 K and 1 bar, so that is in the growth that needs the least of it, with a chemical potential, counted from the element at 0 K, of −5.30 eV for Eu, in equilibrium with solid Eu₂O₂I from our own calculations and solid Eu₂O₃. The heat would be 2.46 eV on O and 2.84 eV on I. So those differences needn't be site preferences. The Ir prefers the site of Eu to that of I by 1.14 eV where the host is grown poorest in Eu or I, and the site of Eu to that of O by 0.02 eV where it is poorest in O. None of the compounds of Ir that were calculated would form first in that growth, so the heat at saturation is the same. The higher the heat at saturation, the less dissolves.", "With the Ir on Eu, relaxing moves the nearest atoms: 4 O by under 0.01 Å. The Ir ends 1.28 Å off the site, and as nearest neighbours has 4 O at 1.91 Å. By the cell's stress and the host's bulk modulus, each atom of Ir would swell the crystal by 7.9 Å³, or 32% of a mean atom's volume. The Ir has a moment of 1.26 μB, against the host's. It changes the crystal's net moment by −8.04 μB.", "On I the Ir would change the volume by +29.8 Å³, has a moment of 0.47 μB against the host's, and has 4 I at 2.66 to 2.71 Å, 4 Eu at 3.56 to 3.69 Å and 4 O at 3.90 to 3.98 Å.", "No site between the atoms was calculated. Each cell was relaxed again after the Ir had been pushed 0.3 Å off its place, so that no symmetry could hold it. That lowered the cell's energy by 0.07 eV for the lone Ir on Eu and 0.13 eV for the lone Ir on I, and the results above are for those forms. A lower form may still have been missed. Zero-point motion and the entropy of vibrations are left out.", "The remaining notes are on the crystal's structure and ground state.", "Its Eu has a moment of about 6 μB, which marks it as trivalent, or nearly so. The real trivalent ion has no moment in its ground state, since its orbital moment, which is left out here, cancels its spin. r²SCAN+rVV10 also puts its one empty majority-spin 4f level at or just above the Fermi level, which closes any real gap or makes it far too narrow.", "r²SCAN puts europium's filled 4f states too high, which often closes a gap, and then makes its magnetic order unreliable. In that functional the crystal's electrons nearly fill whole bands, so the real one may well be a semiconductor.", "Spin–orbit coupling takes the ground state's density of states at the Fermi level from 0.68 to 0.99 per eV per atom. So large a change may come from a sharp peak, and is then unreliable.", "r²SCAN+rVV10 can choose the wrong magnetic order in a metal."]}, "run_times": {"this_property": ["Choice of a supercell: 2 s on 16 vCPUs (AMD EPYC).", "r²SCAN+rVV10 single point, 17 runs (spin-polarised): from 13 s (6 atoms, 1,000 k-points) to 21 min (48 atoms, 5×5×5 k-mesh) on 16 vCPUs (Intel Xeon), summing to 57 min.", "r²SCAN+rVV10 single point (48 atoms, 5×5×5 k-mesh, spin-polarised): 12 min on 32 vCPUs (Intel Xeon).", "r²SCAN+rVV10 relaxation in a fixed cell, 12 runs (48 atoms, 16 k-points, spin-polarised): from 66 s (4 steps) to 6.5 min (9 steps) on 16 vCPUs (Intel Xeon), summing to 41 min.", "Together these used 33 vCPU-hours.", "Its runs, timed or not, include those on the perfect crystal, but not any shared ones behind its elements' energies and its competing phases."]}}